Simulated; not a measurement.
{"formula": "Ni6Pt5Ga", "space_group": "Immm", "property": "magnetic moments under pressure", "method": {"name": "r²SCAN, from cells of slightly less and more volume with the shape and atoms relaxed, at 0 K", "program": "dft", "known_error": "In our tests of r²SCAN on three strongly magnetic metals, the net moment's fall with pressure was within 12% of the measured one in two of them, but three times too small in YFe₂, and in 29 crystals whose d ln m/d ln V was 1 or more, another meta-GGA found no magnetic order in half, and typically differed by a factor of two in the rest."}, "notes": ["The values leave out spin–orbit coupling.", "The remaining notes are on the crystal's structure and ground state.", "r²SCAN can give a metal moments that are too large, or that the real one lacks, and can choose the wrong order."], "caution": "Some of these results are doubtful; see the notes after them.", "structure": {"cell": {"a": 3.778, "b": 7.284, "c": 11.287}, "sites": [["Ni", "4g", 0, 0.2458, 0], ["Ni", "8l", 0, 0.2505, 0.3333], ["Pt", "2b", 0, 0.5, 0.5], ["Pt", "4i", 0, 0, 0.1688], ["Pt", "4j", 0.5, 0, 0.342], ["Ga", "2c", 0.5, 0.5, 0]], "relaxed_in": "r²SCAN", "starting_structure": "a calculated one from the Alexandria database"}, "values": {"log_moment_slope_with_log_volume": 1.36, "hydrostatic_bulk_modulus_GPa": 221}, "ground_state": {"method": "r²SCAN", "program": "dft", "energy_above_hull_meV_per_atom": 36, "magnetic_order": "ferromagnetic"}, "notes_on_the_results": {"notes": ["With 2% less and more volume (steps of 0.02 in ln V), and the shape and atoms relaxed, in the same magnetic order, the pressure changes by +4.65 and −4.20 GPa, which is a bulk modulus of 221 GPa. Each 1% of volume changes a by 0.29%, b by 0.45% and c by 0.27%.", "The integral of the spin density's size, which is 0.60 μB per atom, changes by −2.82% when squeezed and by +2.63% when stretched, so d ln m/d ln V is 1.36. The net moment changes by −0.161 and +0.150 μB per formula unit.", "Its elastic constants didn't settle whether the structure is mechanically stable, and these results are for it with its symmetry kept."]}, "run_times": {"this_property": ["r²SCAN relaxation in a fixed cell, 6 runs (12 atoms, 675 k-points, spin-polarised): from 36 s (2 steps) to 1.8 min (4 steps) on 16 vCPUs (Intel Xeon), summing to 7.3 min."]}}